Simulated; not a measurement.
{"formula": "MgO", "crystal": "MgO", "space_group": "Fm-3m", "property": "how much a point defect lowers the lattice thermal conductivity", "of": {"defect": "Ag on Mg's site", "site": "4a (0, 0, 0)", "charge": -1, "unpaired_electrons": 0, "guest's_distance_from_that_site_in_r²SCAN_Å": 0.0, "masses_amu": {"Ag": 107.9, "Mg": 24.3}, "1e20_per_cm3_as_percent_of_the_atoms": 0.092}, "series": ["Defects on Mg's site in MgO, at a charge of −1, as scatterers of heat", "Ag on Mg's site in MgO, at each charge, as a scatterer of heat", "Ag on Mg's site in different crystals, at a charge of −1, as a scatterer of heat"], "method": {"programs": "VASP 6.6.1 for the forces, phono3py 4.13 for three-phonon scattering and the Boltzmann equation, FourPhonon 1.3 for four-phonon scattering, and our own scripts for the sum over the three lowest branches, isotope scattering (by Tamura's formula), relaxations, force constants and T-matrix", "steps": ["The defect's spin and starting structure were taken from a separate search of ours in VASP, among several structures.", "It was relaxed in r²SCAN in supercells of 64 and 216 sites, and from r²SCAN's structure in HSE06 and in PBEsol in 64, each at that method's own lattice constants, in a uniform background charge. Since one k-point can distort a defect in the small supercell, r²SCAN relaxed it there with 4 symmetric ones, and the force that one alone then leaves was taken out of the other two methods' relaxations. Its distances and stretching constants are given for the large supercell in r²SCAN, and for the small one in the other two.", "In each of those, force constants were calculated for the guest and its first neighbours, and for any far-moved or spin-bearing atoms and their neighbours, by moves of ±0.02 Å, with symmetry used for equivalent atoms. In r²SCAN's small supercell that was done for the nearest 19 atoms, out to about the second neighbours, and every method takes the outer ones' part from there. HSE06 and PBEsol take the change from the small supercell to the large one from r²SCAN. Further out, to about 8 Å, the change in the force constants comes from the defect's strain and the pure crystal's third-order constants.", "Each phonon's rate of scattering is the T-matrix's, which holds to all orders for one defect in an endless crystal (after Mingo and others, 2010). It's averaged over the defect's orientations, multiplied by the concentration, and added to the phonon's other rates. A rate that is given for a frequency is a weighted mean over the phonons within about 12% of it, each scaled to it as the fourth power (or within about 20% and as the square, for the pure crystal's). So near a sharp resonance it can be far from the rate at that very frequency. Mass and bonds interfere, so their separate parts don't add up to the whole. A resonance here is a frequency at which one scattering channel's phase shift rises through an odd multiple of π/2, where that channel scatters as strongly as it can. It may be sharp or very broad, and is counted only if the shift goes on by at least 0.1π before it falls back. The shifts are found with the crystal's spectrum smoothed over about 0.2% of its highest frequency, so a resonance that needs a sharper feature of that spectrum, such as a flat band's edge, isn't counted. In 200 tests on coarser grids of frequencies and wavevectors, 96% gave the same result within 3%. In the others the lowest resonance moved by up to 60%, or was found on only one grid.", "The pure crystal was relaxed in each method, at 0 K and with no thermal expansion. HSE06's was relaxed in r²SCAN with the hybrid's change in the forces and stress added, as found in a supercell of 64 atoms.", "Its harmonic force constants come from moving each atom by ±0.02 Å, in r²SCAN in a supercell of 216 atoms. HSE06's and PBEsol's are those, plus the method's own difference from r²SCAN in 64 atoms. Each supercell has one k-point, away from Γ, and a cutoff of 420 eV. The dipoles' long-range part has VASP's Born charges in PBEsol, and the electronic permittivity in r²SCAN from our DFT code. It's multiplied by 1.01 in HSE06 and 0.92 in PBEsol, as fitted to their distant force constants.", "Its third- and fourth-order constants were fitted to the forces in small, randomly shaken supercells, in r²SCAN and in PBEsol. HSE06 has no fit of its own. It takes r²SCAN's, with the third order multiplied by 0.98, the ratio of the two methods' cubic forces in one shaken supercell.", "The conductivity is the lattice's alone, with three-phonon, four-phonon and natural isotope scattering, and is a mean over directions unless one is named. Relaxation times were summed over a mesh of 29,791 wavevectors, except in the three lowest branches, which our own script summed over 6,000 distinct ones that crowd towards Γ. There the three- and four-phonon rates are interpolated, with the three-phonon ones near Γ calculated on meshes two and four times as fine. For longer waves than were calculated, both are taken to fall as the square of the frequency. What the full solution of the Boltzmann equation adds to the relaxation times' result was taken from a mesh of 9,261 wavevectors, and the tunnelling between branches was added."], "known_error": "This method missed our pass mark against measurements at 300 K. For 11 impurities that give few free carriers, r²SCAN's added thermal resistivity is typically off by a factor of 1.6, either way, where the mark was 1.5. The worst three are off by 2.5 to 3, and the conductivity itself typically by 22%. Of 21 pairs of their samples that differ clearly, 15 are in the right order. A twelfth impurity gave no result. No oxide is in that check. It's much worse for dopants that give free carriers. For five in Si, 3C-SiC and GaN, the measured added resistivity is typically four times r²SCAN's, and can be far more, probably because the carriers' own scattering is left out. So these values aren't those of a crystal with that many free carriers. The change in the force constants is cut off beyond the nearest atoms, in every method alike. Against r²SCAN's own forces for a frozen sound wave, on ten dopants, that put the bonds' part of the scattering off by about 10% in the middle of the acoustic band, and by a typical factor of 1.5 (2.7 at worst) at the lowest frequencies tested, either way. Against published calculations of 12 defects, r²SCAN's added resistivity is within 40% for nine. For three shallow dopants it's about two to four times smaller than theirs, which we haven't explained."}, "results": {"r²SCAN": {"mean_conductivity_at_300_K_without_free_carriers_W_per_m_K": {"pure": 50.4, "1e17 per cm³": 50.3, "1e18 per cm³": 50.0, "1e19 per cm³": 47.8, "1e20 per cm³": 36.8, "1e21 per cm³": 15.7}, "defects_per_cm3_that_lower_it_by": {"a tenth": 2.3e+19, "half": 3.5e+20}, "with_1e20_defects_per_cm3": {"fall_at_300_K_percent": 27, "added_thermal_resistivity_at_300_K_m_K_per_kW": 7.3, "conductivity_at_300_K_with_part_of_the_scattering_W_per_m_K": {"the change of mass alone": 41.0, "the change of the bonds alone": 39.1}, "other_conductivities_W_per_m_K": {"at 200 K": {"pure": 81.8, "with_defects": 50.6}, "at 400 K": {"pure": 36.0, "with_defects": 28.6}, "at 600 K": {"pure": 22.3, "with_defects": 19.1}, "with boundaries that limit free paths to 20 nm, at 300 K": {"pure": 19.7, "with_defects": 16.7}, "with boundaries that limit free paths to 100 nm, at 300 K": {"pure": 32.9, "with_defects": 25.5}, "with boundaries that limit free paths to 1000 nm, at 300 K": {"pure": 44.2, "with_defects": 32.2}}, "below_which_half_of_the_heat_is_carried_by_relaxation_times_at_300_K": {"frequency_THz": {"pure": 6.9}, "free_path_nm": {"pure": 33}}, "mean_scattering_rates_of_phonons_at_300_K_per_ns": {"2 THz": {"by_the_defects": 3.1, "by_their_mass_alone": 1.6, "by_their_bonds_alone": 0.28, "in_the_pure_crystal": 55}, "3 THz": {"by_the_defects": 240, "by_their_mass_alone": 18, "by_their_bonds_alone": 1.5, "in_the_pure_crystal": 140}, "4 THz": {"by_the_defects": 95, "by_their_mass_alone": 240, "by_their_bonds_alone": 5.5, "in_the_pure_crystal": 300}, "6 THz": {"by_the_defects": 42, "by_their_mass_alone": 81, "by_their_bonds_alone": 110, "in_the_pure_crystal": 330}, "8 THz": {"by_the_defects": 90, "by_their_mass_alone": 30, "by_their_bonds_alone": 110, "in_the_pure_crystal": 370}, "12 THz": {"by_the_defects": 180, "by_their_mass_alone": 21, "by_their_bonds_alone": 170, "in_the_pure_crystal": 540}}}, "lowest_resonance": {"frequency_THz": 3.3}, "the_guest's_neighbours": [{"to": "6 O", "distance_Å": 2.3, "stretching_constant_eV_per_Å2": 4.6}], "Mg's_neighbours_in_the_pure_crystal": [{"to": "6 O", "distance_Å": 2.1, "stretching_constant_eV_per_Å2": 1.4}], "principal_stiffnesses_against_moving_that_atom_alone_eV_per_Å2": {"Ag": [9.1, 9.1, 9.1], "Mg in the pure crystal": [12.3, 12.3, 12.3]}}, "HSE06": {"mean_conductivity_at_300_K_without_free_carriers_W_per_m_K": {"pure": 51.2, "1e17 per cm³": 51.2, "1e18 per cm³": 50.9, "1e19 per cm³": 48.6, "1e20 per cm³": 37.5, "1e21 per cm³": 16.1}, "defects_per_cm3_that_lower_it_by": {"a tenth": 2.3e+19, "half": 3.5e+20}, "with_1e20_defects_per_cm3": {"fall_at_300_K_percent": 27, "added_thermal_resistivity_at_300_K_m_K_per_kW": 7.1, "conductivity_at_300_K_with_part_of_the_scattering_W_per_m_K": {"the change of mass alone": 41.5, "the change of the bonds alone": 40.4}, "other_conductivities_W_per_m_K": {"at 200 K": {"pure": 83.3, "with_defects": 51.6}, "at 400 K": {"pure": 36.7, "with_defects": 29.1}, "at 600 K": {"pure": 22.6, "with_defects": 19.4}, "with boundaries that limit free paths to 20 nm, at 300 K": {"pure": 19.8, "with_defects": 16.9}, "with boundaries that limit free paths to 100 nm, at 300 K": {"pure": 33.2, "with_defects": 25.8}, "with boundaries that limit free paths to 1000 nm, at 300 K": {"pure": 44.8, "with_defects": 32.7}}, "below_which_half_of_the_heat_is_carried_by_relaxation_times_at_300_K": {"frequency_THz": {"pure": 6.8}, "free_path_nm": {"pure": 34}}, "mean_scattering_rates_of_phonons_at_300_K_per_ns": {"2 THz": {"by_the_defects": 3.1, "by_their_mass_alone": 1.7, "by_their_bonds_alone": 0.25, "in_the_pure_crystal": 53}, "3 THz": {"by_the_defects": 210, "by_their_mass_alone": 19, "by_their_bonds_alone": 1.3, "in_the_pure_crystal": 130}, "4 THz": {"by_the_defects": 110, "by_their_mass_alone": 250, "by_their_bonds_alone": 4.9, "in_the_pure_crystal": 290}, "6 THz": {"by_the_defects": 41, "by_their_mass_alone": 80, "by_their_bonds_alone": 93, "in_the_pure_crystal": 330}, "8 THz": {"by_the_defects": 87, "by_their_mass_alone": 29, "by_their_bonds_alone": 110, "in_the_pure_crystal": 370}, "12 THz": {"by_the_defects": 180, "by_their_mass_alone": 21, "by_their_bonds_alone": 170, "in_the_pure_crystal": 540}}}, "lowest_resonance": {"frequency_THz": 3.3}, "the_guest's_neighbours": [{"to": "6 O"}], "Mg's_neighbours_in_the_pure_crystal": [{"to": "6 O", "distance_Å": 2.1, "stretching_constant_eV_per_Å2": 1.3}], "principal_stiffnesses_against_moving_that_atom_alone_eV_per_Å2": {"Ag": [8.9, 8.9, 8.9], "Mg in the pure crystal": [12.3, 12.3, 12.3]}}, "PBEsol": {"mean_conductivity_at_300_K_without_free_carriers_W_per_m_K": {"pure": 50.5, "1e17 per cm³": 50.5, "1e18 per cm³": 50.2, "1e19 per cm³": 47.9, "1e20 per cm³": 36.9, "1e21 per cm³": 15.5}, "defects_per_cm3_that_lower_it_by": {"a tenth": 2.3e+19, "half": 3.4e+20}, "with_1e20_defects_per_cm3": {"fall_at_300_K_percent": 27, "added_thermal_resistivity_at_300_K_m_K_per_kW": 7.3, "conductivity_at_300_K_with_part_of_the_scattering_W_per_m_K": {"the change of mass alone": 41.0, "the change of the bonds alone": 39.2}, "other_conductivities_W_per_m_K": {"at 200 K": {"pure": 81.1, "with_defects": 50.2}, "at 400 K": {"pure": 36.2, "with_defects": 28.6}, "at 600 K": {"pure": 22.3, "with_defects": 19.1}, "with boundaries that limit free paths to 20 nm, at 300 K": {"pure": 20.0, "with_defects": 17.0}, "with boundaries that limit free paths to 100 nm, at 300 K": {"pure": 33.5, "with_defects": 26.0}, "with boundaries that limit free paths to 1000 nm, at 300 K": {"pure": 44.8, "with_defects": 32.6}}, "below_which_half_of_the_heat_is_carried_by_relaxation_times_at_300_K": {"frequency_THz": {"pure": 6.9}, "free_path_nm": {"pure": 30}}, "mean_scattering_rates_of_phonons_at_300_K_per_ns": {"2 THz": {"by_the_defects": 4.0, "by_their_mass_alone": 1.8, "by_their_bonds_alone": 0.3, "in_the_pure_crystal": 55}, "3 THz": {"by_the_defects": 430, "by_their_mass_alone": 22, "by_their_bonds_alone": 1.6, "in_the_pure_crystal": 150}, "4 THz": {"by_the_defects": 64, "by_their_mass_alone": 280, "by_their_bonds_alone": 5.9, "in_the_pure_crystal": 290}, "6 THz": {"by_the_defects": 40, "by_their_mass_alone": 72, "by_their_bonds_alone": 130, "in_the_pure_crystal": 310}, "8 THz": {"by_the_defects": 94, "by_their_mass_alone": 27, "by_their_bonds_alone": 110, "in_the_pure_crystal": 350}, "12 THz": {"by_the_defects": 170, "by_their_mass_alone": 19, "by_their_bonds_alone": 170, "in_the_pure_crystal": 550}}}, "lowest_resonance": {"frequency_THz": 3.1}, "the_guest's_neighbours": [{"to": "6 O"}], "Mg's_neighbours_in_the_pure_crystal": [{"to": "6 O", "distance_Å": 2.1, "stretching_constant_eV_per_Å2": 1.3}], "principal_stiffnesses_against_moving_that_atom_alone_eV_per_Å2": {"Ag": [7.9, 7.9, 7.9], "Mg in the pure crystal": [11.8, 11.8, 11.8]}}}, "structure": {"host": {"cell_in_Å": {"r²SCAN": {"a": 4.193}, "HSE06": {"a": 4.197}, "PBEsol": {"a": 4.208}}, "sites_in_r²SCAN": [["Mg", "4a", 0.0, 0.0, 0.0], ["O", "4b", 0.5, 0.5, 0.5]], "starting_structure": "a measured one from the Crystallography Open Database"}, "the_guest's_place_in_r²SCAN_as_fractions_of_the_cell": [0.0, 0.0, 0.0], "nearby_atoms_in_r²SCAN_in_Å_from_the_guest_with_x_along_a_and_y_in_the_plane_of_a_and_b": [["Ag", 0.0, 0.0, 0.0], ["O", 0.0, 0.0, 2.3], ["O", 0.0, 2.3, 0.0], ["O", -2.3, 0.0, 0.0], ["O", 2.3, 0.0, 0.0], ["O", 0.0, -2.3, 0.0], ["O", 0.0, 0.0, -2.3], ["Mg", 2.09, 2.09, 0.0], ["Mg", -2.09, -2.09, 0.0], ["Mg", -2.09, 0.0, -2.09], ["Mg", 0.0, 2.09, -2.09], ["Mg", 2.09, 0.0, 2.09], ["Mg", 0.0, -2.09, 2.09], ["Mg", 2.09, -2.09, 0.0], ["Mg", 0.0, -2.09, -2.09], ["Mg", 2.09, 0.0, -2.09], ["Mg", -2.09, 2.09, 0.0], ["Mg", -2.09, 0.0, 2.09], ["Mg", 0.0, 2.09, 2.09]]}, "notes": {"on all the methods": ["These values are for this defect alone, spread at random, with no clusters or precipitates. The higher concentrations may be far more than the crystal can dissolve.", "A charged defect comes with free carriers or with other defects that balance its charge, and their own scattering is left out, as is any heat that carriers conduct. For a shallow dopant, the free carriers can scatter more than the dopant does.", "The charge's pull on the ions is included only within the supercell. In 16 tests in r²SCAN, carrying it on to 11 Å by Coulomb's law typically raised the added resistivity by about 10% (from −4 to +21%), so it's probably a little low here, unless other charges screen that pull. The rates at the lowest frequencies typically rose by half, and at most nearly threefold, while some others fell. In 56 more tests it moved the lowest resonance by over 10% in about a tenth, and at most by a factor of two.", "Spin–orbit coupling is left out.", "In r²SCAN, the added resistivity at 1e20 per cm³ changes by 0.76% without the finest mesh of wavevectors, by relaxation times, and by 0.76% if the second neighbours' own force constants come from the strain alone.", "The pure crystal's own force constants and scattering rates were calculated once beforehand, in 138 core-hours, which the runs below leave out.", "VASP prints its BRMIX warning once in a charged cell's first, rough run, since that starts from neutral atoms' density. That one is harmless."]}, "run_times": ["r²SCAN relaxation in VASP, 2 runs (64 to 216 atoms): 361 to 1,135 s each on 32 vCPUs (AMD EPYC).", "r²SCAN relaxation in VASP (64 atoms): 50 s on 16 vCPUs (AMD EPYC).", "r²SCAN force constants in VASP (64 atoms): 539 s on 16 vCPUs (AMD EPYC).", "the change in the force constants, and the supercell's stability, 4 runs: 2 s each on 4 vCPUs (AMD EPYC, Intel Xeon).", "r²SCAN force constants in VASP (216 atoms): 3,378 s on 32 vCPUs (AMD EPYC).", "the T-matrix, and the Boltzmann equation in phono3py, 3 runs: 337 to 471 s each on 16 vCPUs (AMD EPYC, Intel Xeon).", "the scattering's phase shifts, for any resonances, 3 runs: 61 to 86 s each on 16 vCPUs (AMD EPYC).", "HSE06 relaxation in VASP (64 atoms): 176 s on 16 vCPUs (AMD EPYC).", "HSE06 force constants in VASP (64 atoms): 723 s on 16 vCPUs (AMD EPYC).", "PBEsol relaxation in VASP (64 atoms): 59 s on 16 vCPUs (AMD EPYC).", "PBEsol force constants in VASP (64 atoms): 186 s on 16 vCPUs (AMD EPYC)."]}